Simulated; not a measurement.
{"fragment": "CH3C(C)C(CH2)CH2", "formula": "C6H7", "face": "Ru(10-15)", "about": "Part of a network of reactions for the thermal atomic layer deposition of Ru on itself. The slab was cut from the crystal at rev-vdW-DF2's lattice (a = 2.711, c = 4.276 Å), and is 7.2 Å thick, with its lowest 50% of atoms held. It has narrow (0001) terraces, between steps of both close-packed sorts. In rev-vdW-DF2's tests of this slab with Cl, CO and an adatom, a finer k-mesh than the energies' moved an energy of adsorption by up to 0.01 eV (0.6%), a wider cell (where the site was the same) by 0.01 eV (0.6%), and more held layers by 0.13 eV (7.0%), where the percentages are of those energies' mean size.", "method": "Plane-wave PAW DFT. rev-vdW-DF2 made the structures and vibrations, from starts that learned potentials proposed, and r²SCAN+rVV10, optB88-vdW and RPBE are single points on those structures. optB88-vdW is close kin to rev-vdW-DF2, so their agreement shows little, and RPBE has no dispersion, so it binds large fragments too weakly. A star marks what is adsorbed. Each fragment is alone in its cell on a clean face, where a film that grows is crowded and rough. Energies are electronic, with no zero-point energy unless they say so. The slab is Ru80, with its lowest 40 atoms held, in a cell of 1.35 nm² by 22.5 Å, with a dipole correction. Its k-mesh is 2×2 shifted for structures and 3×3 for energies, which are extrapolated from a Gaussian smearing of 0.2 eV. Each energy had a search for lower electronic states. rev-vdW-DF2's also tested for a magnet, and the other methods have spin only where it found one. Free molecules and solids were relaxed in rev-vdW-DF2 too, in cells and meshes of their own, and each method has one cutoff for them and the slab. Atoms count as bonded within 1.22 times the sum of their covalent radii plus 0.1 Å, and hollows of different stacking aren't told apart. Wavenumbers are with the slab held still, so by the reduced mass the stretch of a bond to one of its atoms is too low, by up to about half where that atom is much the lighter.", "search": "The learned potential PET-MAD relaxed 112 starts, which were made by docking it at random sites. It then tried 96 changes to the lowest. Another learned potential relaxed 144 more starts. DFT relaxed 3 of the proposed structures.", "known_errors": ["Against 9 binding energies of H, O and small molecules on Ru, Rh and Ir, derived from measurements, the mean absolute error was 0.33 eV (29% of the mean size) in rev-vdW-DF2, 0.49 (43%) in r²SCAN+rVV10, 0.33 (29%) in optB88-vdW and 0.29 (25%) in RPBE. In rev-vdW-DF2, all of them were too strong. RPBE's error is mostly that of NH₃ and two alkanes, which it binds too weakly or not at all. In rev-vdW-DF2, 7 differences between them of over 0.2 eV (0.61 on average) were 25% off, and 100% had the right sign. So rev-vdW-DF2 missed our pass mark (0.2 eV and 25%, with differences under 50% off and 85% right in sign). Trends between faces are barely tested. No measured case had a halogen, a precursor or a large ligand, or was on Mo or a compound.", "A random 75 early fragments were searched again, about three times as hard and from another seed. In rev-vdW-DF2 that found a state over 0.1 eV lower (3% of a mean formation energy) in 6 of them, by at most 0.8 eV. The larger ones among them had had about 50 to 65 starts on PET-MAD, where later ones have 112."], "first_starts_that_became_something_else_on_PET-MAD": {"cyclo[C(C(C)(CH3))CH2CH2]*": 2}, "formation_energy_eV": {"reaction": "6 CH4(g) → CH3C(C)C(CH2)CH2* + 8.5 H2(g)", "rev-vdW-DF2": 3.56, "r²SCAN+rVV10": 3.99, "optB88-vdW": 3.69, "RPBE": 5.89, "range": "2.33 eV, 54% of their mean size (0.43 eV without RPBE)", "signs": "agree"}, "in_rev-vdW-DF2": {"bonded": "C to 3 Ru; C to 1 Ru (×3); C to 2 Ru", "bonds_to_the_slab_Å": {"C1–Ru(s)": [2.0, 2.06, 2.09], "C2–Ru(s)": [2.4], "C7–Ru(s)": [2.28, 2.53], "C8–Ru(s)": [2.17], "C11–Ru(s)": [2.09]}, "own_bonds_Å": {"C1–C2": 1.45, "C2–C3": 1.51, "C2–C7": 1.48, "C7–C8": 1.44, "C7–C11": 1.46}, "bader_charge_e": -0.82, "bader_charges_e": {"C1": -0.51, "C2": -0.08, "C3": 0.03, "C7": -0.09, "C8": -0.15, "C11": -0.18}, "work_function_eV": {"clean": 4.87, "with_it": 4.47}, "d_band_centre_of_the_bonded_atoms_when_clean_eV": -1.45, "largest_move_of_a_slab_atom_Å": 0.14, "wavenumbers_cm-1": "96 116 130 159 239 288 345 354 406 434 452 526 563 598 629 647 745 855 896 933 954 970 979 1082 1223 1275 1282 1340 1373 1388 1399 1425 2837 2932 2979 3013 3023 3055 3096", "poses_and_their_eV_above_it_on_the_structures_mesh": [["C to 3 Ru; C to 1 Ru (×3); C to 2 Ru", 0.0], ["C to 3 Ru; C to 1 Ru (×2); C to 2 Ru (×2)", 0.57]], "structure_Å": "C1 0.00 0.00 0.02; C2 0.77 -0.62 1.08; C3 0.15 -1.72 1.91; H4 -0.49 -1.27 2.69; H5 -0.49 -2.39 1.30; H6 0.91 -2.35 2.40; C7 1.90 0.11 1.68; C8 3.03 -0.70 2.07; H9 2.85 -1.69 2.51; H10 3.91 -0.19 2.47; C11 1.87 1.56 1.82; H12 2.59 1.97 2.54; H13 0.87 2.00 1.89; Ru(s) 0.58 -1.31 -1.50; Ru(s) 0.29 1.44 -1.42; Ru(s) -1.88 -0.17 -0.65; Ru(s) 2.84 -1.02 -0.06; Ru(s) 2.64 1.73 -0.12"}, "run_times": ["a search for a fragment's poses with the learned potential PET-MAD (93 atoms): 829 s on 16 vCPUs (AMD EPYC).", "relaxations with a learned potential, and not DFT (93 atoms): 15 s on one shared H100.", "rev-vdW-DF2 relaxation of a slab, 4 runs (80 to 93 atoms): 45 to 462 s each on 16 vCPUs (AMD EPYC).", "rev-vdW-DF2 single point on a slab, with a search for lower electronic states, 3 runs (80 to 93 atoms): 29 to 546 s each on 16 vCPUs (AMD EPYC, Intel Xeon).", "r²SCAN+rVV10 single point on a slab, with a search for lower electronic states, 2 runs (80 to 93 atoms): 156 to 185 s each on 16 vCPUs (AMD EPYC).", "optB88-vdW single point on a slab, with a search for lower electronic states, 2 runs (80 to 93 atoms): 54 to 76 s each on 16 vCPUs (AMD EPYC).", "RPBE single point on a slab, with a search for lower electronic states, 2 runs (80 to 93 atoms): 37 to 74 s each on 16 vCPUs (AMD EPYC).", "rev-vdW-DF2 force constants of an adsorbate by finite differences in the DFT code, 3 runs (93 atoms): 437 to 2,169 s each on 16 vCPUs (AMD EPYC, Intel Xeon)."]}